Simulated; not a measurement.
{"formula": "Sr2La4Sb3N2", "space_group": "I4/mmm", "property": "optical response and colour of a metal", "method": {"name": "r²SCAN+rVV10", "program": "dft", "known_error": "In our tests on 21 metals, its reflectance near 633 nm missed the measured one by 4 percentage points in the median, but by 19 to 28 in copper, TiN and AuAl₂, and in an earlier test by 38 in VN."}, "notes": ["The spectrum is that of independent particles, without local fields or spin–orbit coupling. The free electrons' damping isn't calculated, but taken as 0.1 eV. The transitions between bands are smeared by 0.1 eV, and their lifetimes, which would smooth peaks and dips, are left out.", "A reflectance is a flat surface's at normal incidence, and the colour is that of its mirror reflection in daylight. They and ε are means over polarisations. The film is free-standing and has that mean ε, and the sunlight is AM1.5G. The sphere is far smaller than the wavelength, and a value for a range is a mean over photon energy. The dip is the lowest clear local minimum from 390 to 750 nm, and its place is only rough.", "r²SCAN+rVV10 misplaces the f levels of La, so the transitions from or to them are unreliable.", "The lowest plasmon is taken as the first energy at which ε₁ rises through zero with an ε₂ under 2, or under 5 if that zero is sharp. The strongest peak of energy loss can lie far higher."], "structure": {"cell": {"a": 4.957, "c": 26.45}, "sites": [["Sr", "4e", 0, 0, 0.3033], ["La", "8g", 0, 0.5, 0.085], ["Sb", "2a", 0, 0, 0], ["Sb", "4e", 0, 0, 0.1748], ["N", "4e", 0, 0, 0.4007]], "relaxed_in": "r²SCAN+rVV10", "starting_structure": "a calculated one from the Alexandria database"}, "values": {"unscreened_plasma_energy_of_free_electrons_eV": 1.79, "least_unscreened_plasma_energy_over_polarisations_eV": 0.28, "polarisation_of_plasmon_and_onset": "across c", "lowest_plasmon_eV": 0.74, "interband_onset_eV": null, "width_of_clear_window_above_plasmon_eV": 0.49, "reflectance_percent": {"450 nm": 38, "550 nm": 31, "633 nm": 30, "650 nm": 30}, "permittivity_at_633_nm": {"ε1": 9.5, "ε2": 5.3}, "dip_in_reflectance": {"wavelength_nm": 720, "reflectance_percent": 30}, "interband_ε2": {"0.5 eV": 5.1, "0.75 eV": 1.6, "1 eV": 0.45, "1.25 eV": 2.9, "1.5 eV": 6.6, "2 eV": 5.1, "3 eV": 11, "5 eV": 8.3}, "colour_CIELAB": {"L*": 63, "a*": 3, "b*": -8, "C*": 8}, "sunlight_absorbed_by_an_opaque_piece_percent": 68, "daylight_through_a_10_nm_film_percent": 51, "width_of_hyperbolic_range_eV": 0.35, "absorption_of_a_small_sphere_in_water_um2_per_um3": {"400 to 700 nm": 7.2, "700 to 1350 nm": 2.7}, "mean_interband_ε2_from_800_to_2500_nm": 2.8}, "ground_state": {"method": "r²SCAN+rVV10", "program": "dft", "energy_above_hull_meV_per_atom": 53, "magnetic_order": "none"}, "notes_on_the_results": {"notes": ["The free electrons' plasma energy is 1.79 eV (2.2 across c and 0.3 along c). The plasmon is given for light polarised across c, where the crystal conducts best. With the transitions between bands, the lowest plasmon lies at 0.74 eV, where that polarisation's ε₁ rises through zero and ε₂, with the free electrons' part, is 2.0. By axis, the lowest plasmons are: 0.74 eV across c and none under 8 eV (a zero at 3.67 eV is too damped) along c.", "Up to 8 eV, the mean ε₂ of the transitions between bands has a local peak of 14 at 3.3 eV. For light polarised across c, the ε₂ of the transitions between bands is already over 1 at 0.3 eV, the lowest energy that is looked at, so no onset is given. But it falls under 1 higher up. Counting only energies below 5 eV, it stays there longest from 0.72 eV, and that stretch ends at 1.24 eV. It stays under 1 from the plasmon up to 1.24 eV, which is a clear window of 0.49 eV.", "Between 0.5 and 5 eV, a small sphere of it in water absorbs with its most prominent peak at 0.67 eV, where its cross-section for each volume is 15 μm² per μm³ and ε is −2.7 + 3.1i for the polarisation that absorbs most. By 5 eV that cross-section has risen further, to 53. The sphere's plasmon needs ε₁ near −3.5 and a small ε₂.", "From 0.3 eV, the lowest energy that is looked at, to 0.65 eV the crystal is hyperbolic: ε₁ is negative for one polarisation and positive for another, and in both larger in size than ε₂. The loss matters least at 0.30 eV, where ε is −35 + 24i across c and 15 + 3.5i along c. Its upper end is set by the negative ε₁, and just beyond it ε is −3.1 + 3.3i across c."]}, "run_times": {"this_property": ["r²SCAN+rVV10 single point with independent-particle optics (11 atoms, 243 k-points, 208 bands, k·p interpolation between the k-points): 2.2 min on 4 vCPUs (AMD EPYC)."]}}